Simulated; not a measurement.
{"formula": "P2S7", "space_group": "P2_1/c", "property": "point defect", "of": {"defect": "interstitial H"}, "method": {"name": "r²SCAN+rVV10 supercell at one k-point, searched from several starting structures in PBEsol, corrected for its size, and set against HSE06's band edges", "program": "VASP 6.6.1, with our DFT code for the band edges and the permittivity, and pydefect 0.10.1 for the correction"}, "notes": ["Charges from +1 to −1 were calculated, in a supercell of 72 atoms whose images lie 12.6 Å apart. There, at one mean-value k-point, away from Γ, VASP relaxed 13 defect structures with PBEsol, and then, with r²SCAN+rVV10, the best at each charge that the defect held. A relaxation stops, often at its first step in the second functional, once it is predicted to gain under 4 meV more in the first or 8 meV in the second, and that gain is counted. One that runs out of steps may have up to 50 meV left. The size correction (after Kumagai and Oba) uses a static permittivity of 4.6 to 6.9 by axis.", "Only its likeliest places were calculated, so a lower one may have been missed. Only the nearest neighbours are listed, so longer bonds may be left out. HSE06 often makes so wide a gap too narrow, by a few tenths of an eV or, in the widest, by over 2 eV, so levels may lie further from one edge or both than is given, and one just inside the true gap may be missed. The edges' error also passes into the formation energies of charged states, and of those with a shallow or localised carrier.", "The remaining notes are on the crystal's structure and ground state.", "The gap in r²SCAN+rVV10 is typically 20 to 30% too narrow, by our tests."], "structure": {"cell": {"a": 6.506, "b": 10.755, "c": 12.64, "beta": 93.64}, "sites": [["P", "4e", 0.02, 0.1824, 0.1005], ["P", "4e", 0.3432, 0.7059, 0.8197], ["S", "4e", 0.0325, 0.6461, 0.8224], ["S", "4e", 0.0766, 0.2204, 0.9414], ["S", "4e", 0.1533, 0.6571, 0.1058], ["S", "4e", 0.2336, 0.0708, 0.1548], ["S", "4e", 0.2875, 0.6205, 0.3942], ["S", "4e", 0.404, 0.7404, 0.6605], ["S", "4e", 0.4476, 0.0969, 0.6187]], "relaxed_in": "r²SCAN+rVV10", "starting_structure": "a calculated one from the Materials Project"}, "values": {"host_band_gap_eV": 2.96, "stable_charges": [1, -1], "transition_levels": [{"charges": "+1/-1", "above_valence_band_eV": 1.48, "below_conduction_band_eV": 1.48}], "formation_energy_with_fermi_level_at_valence_band_top_eV": {"+1": -0.22, "0": 1.55, "-1": 2.74}, "formation_energy_with_fermi_level_in_mid_gap_eV": 1.26, "growth_for_these_energies": {"favours_the_defect": "most", "chemical_potentials_from_elements_at_0_K_eV": {"H": -0.71}, "in_equilibrium_with": ["H₂ gas at 1000 K and 1 bar"]}, "capture_of_a_carrier": {"charge_before": 0, "captures": "hole", "zero_phonon_line_eV": 1.77, "relaxation_energy_eV": 1.09, "mean_phonon_energy_meV": 25, "huang_rhys_factor": 43.4, "classical_barrier_to_nonradiative_capture_eV": 0.11, "emission_peak_if_radiative_eV": 0.68, "emission_width_at_300_K_eV": 0.58}}, "ground_state": {"method": "r²SCAN+rVV10", "program": "our DFT code", "energy_above_hull_meV_per_atom": 0, "magnetic_order": "none"}, "notes_on_the_results": {"notes": ["Aligned by the mean electrostatic potential, HSE06's valence-band top lies 0.37 eV below r²SCAN+rVV10's, and its conduction-band bottom 0.34 eV above r²SCAN+rVV10's, whose gap is 2.26 eV with the supercell's settings. Unless it is said below, a deep level stays put while those edges move, so its depth changes by that edge's shift.", "The level (+1/−1) takes more than one electron at once (negative U), and there the charge 0 lies 0.29 eV higher.", "At a charge of +1, it has 1 S at 1.37 Å. At a charge of −1, it has 1 S at 1.37 Å, and one S atom has moved 1.2 Å towards it.", "At a charge of 0 the defect can capture a hole from the valence-band top, which frees 1.77 eV. The atoms then move, by 5.7 amu^½ Å in mass-weighted distance, and give 1.09 eV to phonons, so the emission peaks at 0.68 eV. Of that relaxation, 0.04 eV is the correction for the cell's size, mostly for the ions' polarisation beyond it. The motion and its forces are only those within the cell. By the forces that set off that motion, the phonons' mean energy is 25 meV, and so the Huang–Rhys factor is 43. That makes the band 0.39 eV wide at half its height in the cold, and 0.58 eV at 300 K. The two states' parabolas cross 0.11 eV up, which is the classical barrier to capture without light. Any error in HSE06's gap passes into these energies. This capture is at the level (+1/0), 1.77 eV above the valence-band top and 1.19 eV below the conduction-band bottom. That isn't among the levels above, since the state at a charge of 0 misses being stable by 0.29 eV where it comes nearest. In that state, with one unpaired electron and 82% of the atoms' spin on two S and one P, it has 1 S at 1.36 Å. Stiff modes rule the phonons' mean energy, so the Huang–Rhys factor is a lower bound. In our tests in GaN, this method's emission peaks were 0.15 to 0.9 eV too low.", "H is bonded at −1 as it is at +1, so it isn't a hydride there, and the two electrons are on the host.", "H₂ is taken as no richer than at 1000 K and 1 bar, and all else is at 0 K. Steam and hydrogen's other gaseous compounds are counted only as solids at 0 K, so in a crystal that hydrogen reduces easily the true formation energy is higher. With the Fermi level less than 0.22 eV above the valence-band top, or less than 0.22 eV below the conduction-band bottom, its energy is below zero, so it would form until it had pushed the Fermi level back."], "on_the_method": {"known_error": "This sort of defect wasn't checked systematically, but donors' levels deeper than 0.1 eV were 0.4 eV from measured ones on average, and anion vacancies' 0.6 eV; formation energies were 0.5 eV off for Schottky and Frenkel pairs, nearly all in halides, and a like calculation of neutral oxygen vacancies was 0.8 eV off."}}, "run_times": {"this_property": ["Our DFT code, r²SCAN single point (36 atoms, 12 k-points): 14 s on 4 vCPUs (AMD EPYC).", "Our DFT code, r²SCAN single point (36 atoms, 54 k-points): 11 s on 16 vCPUs (AMD EPYC).", "Our DFT code, r²SCAN single point with band energies, 3 runs (36 atoms, 12 k-points): from 10 s (bands at 9 k-points) to 25 s (bands at 61 k-points) on 16 vCPUs (AMD EPYC), summing to 51 s.", "Our DFT code, HSE06 single point with band energies (36 atoms, 8 k-points, bands at 2 k-points): 2.9 min on 32 vCPUs (AMD EPYC).", "Our DFT code, r²SCAN single point with band energies (36 atoms, 24 k-points, bands at 4 k-points): 12 s on 16 vCPUs (AMD EPYC).", "Our DFT code, r²SCAN DFPT Γ-point phonons, permittivity and Born charges with their ground state (36 atoms, 24 k-points, further k-points of its own for the field's response): 3.0 min on 16 vCPUs (AMD EPYC).", "pydefect, finite-size charge corrections, 15 runs: 2 to 3 s each on 4 vCPUs (AMD EPYC), summing to 44 s.", "Its runs, timed or not, include those on the perfect crystal, and any on an element, but not those behind its hull of competing phases."]}}